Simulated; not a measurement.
{"formula": "La2MnZnN", "space_group": "P4/mmm", "property": "electric field gradients and quadrupole couplings", "method": {"name": "r²SCAN", "program": "dft", "known_error": "In our tests on 74 crystals, none a known magnet or with a U, 83 quadrupole couplings lay typically 10% from the measured ones, but small ones can be far off, and in four salts with nearly degenerate d orbitals Fe's Mössbauer splittings were mostly 1.6 to 3 times too large."}, "notes": ["The gradients are for atoms at rest. Vzz is the tensor's principal value of largest size. A coupling is the size of eQVzz/h, for the isotope's tabulated quadrupole moment Q (Stone, IAEA, INDC(NDS)-0833, 2021).", "The gradients are those of the magnetic state, whose order, uneven filling of the orbitals or slight distortion can give a site a gradient or an asymmetry that the structure's symmetry forbids. Where it makes a site's atoms differ, the largest is given. An NQR line leaves out the hyperfine field of that order, which would split it.", "The remaining notes are on the crystal's structure and ground state.", "r²SCAN can give a metal moments that are too large, or that the real one lacks, and can choose the wrong order."], "caution": "Some of these results are doubtful; see the notes after them.", "values": {"sites": {"La": {"Vzz_1e21_V_per_m2": -22.0, "asymmetry": 0.12, "isotope": "139La", "quadrupole_coupling_size_MHz": 109, "highest_NQR_line_MHz": 23.4}, "Mn": {"Vzz_1e21_V_per_m2": -15.6, "asymmetry": 0.0, "Vzz_axis": "along c (towards a neighbouring N)", "isotope": "55Mn", "quadrupole_coupling_size_MHz": 124, "highest_NQR_line_MHz": 37.3}, "Zn": {"Vzz_1e21_V_per_m2": null}, "N": {"Vzz_1e21_V_per_m2": 0.03}}}, "structure": {"cell": {"a": 5.284, "c": 3.812}, "sites": [["La", "2e", 0, 0.5, 0.5], ["Mn", "1a", 0, 0, 0], ["Zn", "1c", 0.5, 0.5, 0], ["N", "1b", 0, 0, 0.5]], "relaxed_in": "r²SCAN", "starting_structure": "a calculated one from the Alexandria database"}, "ground_state": {"method": "r²SCAN", "program": "dft", "energy_above_hull_meV_per_atom": 2, "magnetic_order": "antiferromagnetic"}, "notes_on_the_results": {"notes": ["In 10²¹ V/m², Vzz comes out as −0.1 (asymmetry 0.00) at Zn. That isn't given as a value, since it changes much with the k-points.", "By Löwdin's projections, Mn's d orbitals hold 5.49 electrons, and dxy + dx²−y² − (dxz + dyz)/2 − dz² is +0.01, with z along the axis of Vzz. These counts move charge from anions to cations, so they compare only between sites with like neighbours, and to about 0.03 electron. A positive imbalance makes Vzz more positive, but uneven p orbitals, which aren't counted, often outweigh it.", "At La and N, a coarser mesh of k-points may change the gradient by up to a quarter, or by 0.04 × 10²¹ V/m² where it is small.", "At N the asymmetry comes out as 0.00, and 14N's coupling and highest NQR line as 0.016 and 0.012 MHz. Only Vzz is given as a value, and it shows only that the gradient is near zero, since in a metal so small a one may be mostly the k-mesh's noise."]}, "run_times": {"this_property": ["r²SCAN single point with electric field gradients, 2 runs (10 atoms, spin-polarised): 19 s (864 k-points) and 35 s (1,792 k-points) on 16 vCPUs (AMD EPYC).", "r²SCAN single point (10 atoms, 400 k-points, spin-polarised): 45 s on 4 vCPUs (Intel Xeon).", "Together these used 17 vCPU-minutes."]}}